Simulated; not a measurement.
{"formula": "WS2", "space_group": "P6_3/mmc", "property": "point defect", "of": {"defect": "Al on W's site"}, "method": {"name": "HSE06 supercell at one k-point, with the atoms relaxed from where r²SCAN+rVV10 left them after a search in PBEsol, and corrected for its size, with r²SCAN+rVV10's changes of energy in a larger supercell of 114 atoms", "program": "VASP 6.6.1, with our DFT code for the band gap and the permittivities, and pydefect 0.10.1 for the correction", "known_error": "This sort of defect wasn't checked systematically, but donors' levels deeper than 0.1 eV were 0.3 eV from measured ones on average, and anion vacancies' 0.5 eV; those tests had no larger supercell and no relaxation in the hybrid. This method failed a later check on impurities of many sorts, though it would have passed without the cases in Ge. It missed 11 of 52 measured levels, and we allowed at most a fifth. With each missed one put at a band edge, it was off by 17% of the gap on average, and a guess of mid-gap by 24%. That leaves out 54 more, which it hadn't settled or hadn't been run for. Of the 33 in hosts other than Ge it missed 2, and was off by 9%, against that guess's 24%."}, "notes": ["Charges from +1 to −1 were calculated, in a supercell of 54 atoms whose images lie 9.5 Å apart. There, at one mean-value k-point, away from Γ, VASP relaxed 13 defect structures with PBEsol, and then, with r²SCAN+rVV10, the best at each charge that the defect held. A relaxation stops, often at its first step in the second functional, once it is predicted to gain under 4 meV more in the first or 8 meV in the second, and that gain is counted. One that runs out of steps may have up to 50 meV left. The size correction (after Kumagai and Oba) uses a static permittivity of 5.4 to 13.3 by axis.", "No charge more negative than −1 was calculated, though it may reach one, so a level may be missing. This Al has three valence electrons fewer than the W that it replaces, so the defect could take electrons as far as a charge of −3, and may well have further acceptor levels. Only the nearest neighbours are listed, so longer bonds may be left out.", "The remaining notes are on the crystal's structure and ground state.", "The gap in r²SCAN+rVV10 is typically 20 to 30% too narrow, by our tests."], "caution": "Some of these results are doubtful; see the notes after them.", "values": {"host_band_gap_eV": 1.59, "stable_charges": [0, -1], "further_charges_may_be_stable": true, "transition_levels": [{"charges": "0/-1", "above_valence_band_eV": 0.39, "below_conduction_band_eV": 1.2}], "capture_of_a_carrier": {"charge_before": 0, "captures": "electron", "zero_phonon_line_eV": 1.2, "relaxation_energy_eV": 0.06, "mean_phonon_energy_meV": null, "huang_rhys_factor": null, "classical_barrier_to_nonradiative_capture_eV": null, "emission_peak_if_radiative_eV": 1.14, "emission_width_at_300_K_eV": 0.13}}, "structure": {"cell": {"a": 3.17, "c": 12.492}, "sites": [["W", "2c", "1/3", "2/3", 0.25], ["S", "4f", "1/3", "2/3", 0.6249]], "relaxed_in": "r²SCAN+rVV10", "starting_structure": "a measured one from the Crystallography Open Database"}, "ground_state": {"method": "r²SCAN+rVV10", "program": "our DFT code", "energy_above_hull_meV_per_atom": 0, "magnetic_order": "none"}, "notes_on_the_results": {"notes": ["VASP then relaxed the perfect cell and three of the defect's structures in HSE06, on the same lattice but without dispersion forces. The perfect cell's atoms moved by up to 0.02 Å, which gained 0.13 eV, and the defect's structures were given the same moves beforehand. The valence-band top is the perfect cell's highest level, moved by r²SCAN's step from its k-point to the true top. The gap of 1.59 eV is HSE06's by our DFT code on r²SCAN's structure, plus the 0.01 eV by which relaxing widened it at the cell's k-point. These values leave out spin–orbit coupling, which narrows the ground state's gap by 0.05 eV.", "With r²SCAN+rVV10, VASP also relaxed the states that are stable or nearly so in a larger supercell, of 114 atoms whose images lie 13.8 Å apart, and corrected them likewise. That changed their energies by −0.01 eV at 0 and +0.02 eV at −1. HSE06 wasn't run in that cell, and its energies at those charges are given the same changes.", "As the Fermi level rises through the gap, the defect's charge goes from 0 to −1. (0/−1) lies 0.39 eV above the valence-band top and 1.20 eV below the conduction-band bottom. No positive state was found to be stable in the gap (though the crossing (+1/0) lies only 0.27 eV inside the valence band).", "Counting from the valence-band top, the study from r²SCAN+rVV10's energies, in HSE06's gap of 1.58 eV on r²SCAN's structure, has (0/−1) at 0.38 eV.", "At a charge of −1, it has 6 S at 2.40 Å, where W had 6 S at 2.40 Å. At a charge of 0, with one unpaired electron and 92% of the atoms' spin on six W, it has 6 S at 2.40 Å, where W had 6 S at 2.40 Å.", "The defect's own relaxation in HSE06 gained 0.01 eV at +1, 0.01 eV at 0 and 0.01 eV at −1.", "At a charge of 0 the defect can capture an electron from the conduction-band bottom, which frees 1.20 eV. The atoms then move, by 1.2 amu^½ Å in mass-weighted distance, and give 0.06 eV to phonons, so the emission peaks at 1.14 eV. They relax too little within the cell for the phonons' energy to be told from noise, but by a classical estimate the band is 0.13 eV wide at half its height at 300 K. As it came, that energy is 28 meV, for a Huang–Rhys factor of 2.1, which is only for information. The two states' parabolas cross 5.6 eV up, which is the classical barrier to capture without light. Any error in HSE06's gap passes into these energies. With so little relaxation the barrier can't be told from noise either. In our one test, HSE06 put the emission of C in GaN 0.6 eV too low.", "Not every starting structure settled in the search for a distortion that traps a hole at a charge of −1, so a lower state at a charge of 0 may have been missed.", "In r²SCAN another spin lay about as low at a charge of 0 and −1. The hybrid wasn't run with that spin, so such a charge may be more stable than it seems here.", "The functionals r²SCAN+rVV10 and HSE06 agree that this defect can turn negative (an acceptor level), and that it is stable at a charge of 0 and −1. A level counts here however deep it is, and needn't dope the crystal. Further charges may be stable in each. The one level that can be compared is (0/−1): r²SCAN+rVV10 and HSE06 put it 24% and 25% of the way up their gaps, and differ by 1% of the gap. These results aren't independent: the hybrid starts from r²SCAN+rVV10's structures and spins and tries no other charge, and r²SCAN+rVV10 takes HSE06's band edges. The defect wasn't calculated in DD-RSH-CAM.", "Across a series of dopants on W's site in this crystal, r²SCAN+rVV10, HSE06 and DD-RSH-CAM agree on the trend of the levels that all three give as values. Among 7 dopants, 22 pairs of those levels have the same charges and lie at least 5% of the gap apart in some functional, and all three put 22 of these pairs in the same order. That leaves out any level that one of them doesn't settle, on which they may agree less. On whether a dopant can turn positive, negative, both or neither anywhere in the gap, they agree for 7 of the 7 whose stable charges all three give."]}, "run_times": {"this_property": ["Our DFT code, r²SCAN single point, 2 runs (6 atoms): 5 s (98 k-points) and 5 s (432 k-points) on 4 vCPUs (AMD EPYC).", "Our DFT code, r²SCAN single point with band energies, 4 runs (6 atoms): from 4 s (98 k-points, bands at 7 k-points) to 5 s (98 k-points, bands at 21 k-points) on 4 vCPUs (AMD EPYC), summing to 18 s.", "Our DFT code, HSE06 single point with band energies (6 atoms, 243 k-points, bands at 4 k-points): 33 s on 16 vCPUs (AMD EPYC).", "Our DFT code, r²SCAN DFPT Γ-point phonons, permittivity and Born charges with their ground state (6 atoms, 243 k-points, further k-points of its own for the field's response): 18 s on 16 vCPUs (AMD EPYC).", "pydefect, finite-size charge corrections, 18 runs: 2 to 3 s each on 4 vCPUs (AMD EPYC), summing to 38 s.", "Its runs, timed or not, include those on the perfect crystal, and the semilocal search for the defect's structures."]}}